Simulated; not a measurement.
{"material": "amorphous Si₀.₈Ti₀.₂O₂ on monolayer MoTe₂", "family": "amorphous insulators on monolayer channels", "design": {"channel": "MoTe2", "host": "Si", "guest": "Ti", "share": 0.2, "nitrogen": 0}, "what": "one periodic stack of amorphous Si₀.₈Ti₀.₂O₂ and monolayer MoTe₂, with two interfaces", "formula": "Mo12Ti10H8O104Si40Te24", "method": "A stack is periodic, with one perfect trigonal prismatic sheet of 12 formula units between the two faces of a film of the insulator. The film was melted and quenched alone by the learned potential PET-MAD, with every mass set to 25 u, and four hydrogens on each face, which extra anions balance (two H₂O in an oxide). Restraints kept it within 21 Å, the anions apart, and each hydrogen on an anion near its face. That potential, with D3's dispersion, laid the sheet on the film and set the stack's height. Then r²SCAN+rVV10 relaxed its atoms for up to about eight steps at Γ, and r²SCAN at one other k-point lined up the sheet and the film's middle by the potentials at their atoms. The insulator's edges are medians over 6 cells of the glass alone, which PET-MAD quenched and r²SCAN relaxed. They are from PBE0 with 1/ε∞ of exact exchange, in one snapshot of PET-MAD's zero-point and 300 K vibrations. The sheet is cut from the 2H crystal, as r²SCAN+rVV10 relaxes that. Its edges are the free sheet's in HSE06, each moved as spin–orbit coupling moves r²SCAN's. The code is our DFT code, but for the crystal, the spin–orbit shifts and the glass's ε∞, which are VASP's.", "check_against_measurements": {"summary": "This method failed its check, against 20 barriers for holes by photoemission on MoS₂ and WS₂ of one or more layers. A change of insulator was 1.31 eV off (root mean square), where 0.5 was allowed and predicting no change gives 1.28. The values were 1.0 eV off, and the worst, one each of TiO₂ and ZnO, 2.5 eV. Three changes of channel on silica were 0.95 eV off, against 0.57. Six conduction edges by internal photoemission were from 0.4 eV too low to 1.4 eV too high. These figures are from before hydrogen was tethered to the anions in the melt. The channel's gap, which the barrier for electrons subtracts, is unchecked, as are the density, the permittivity and the bonds.", "properties": {}}, "caveats": ["The barriers rest on the dipoles of the film's faces, which the potential and the assumed amount of hydrogen set, and the standard errors leave that out. The potential feels no long-range field, and nothing keeps a film unpolarised. So a stack's barriers are for the film's middle, between faces whose own can differ by 2 eV. An insulator that is grown on a sheet may meet it quite differently, and its screening of the sheet's gap isn't included.", "A stack has a gap if r²SCAN gives it over 0.3 eV at its one k-point. The others are averaged in, and the mean is unsound if they are the majority.", "By our own rule, a cell is partly crystallised if its cations' strongest Bragg peak is over half a perfect crystal's. Glassy ones have 0.15 to 0.4 of it, and some lie between.", "The hybrid's gaps of these glasses can miss those of real films by about 2 eV either way. Silica's is 9.9 eV against a measured 8.9 (Afanas'ev and Stesmans, 2000).", "The quick quench leaves defects in some films, such as molecules of water, or silicon with under four anions."], "against_photoemission": "This very pair wasn't compared. In the check's SiO₂ on multilayer MoTe₂, the insulator's conduction edge over the channel's valence edge is 0.28 eV below one group's measured value. This design may miss by another amount.", "this_stack": {"electron_barrier_ev": 0.417, "hole_barrier_ev": 5.969, "r2scan_gap_at_one_k_point_ev": 0.103}, "mean_of_all_stacks": {"electron_barrier_ev": 1.187, "hole_barrier_ev": 5.197, "percent_with_a_gap": 50.0}, "partly_crystallised": false, "strongest_bragg_peak_of_the_cations": 0.208, "closest_pair_across_without_hydrogen": {"atoms": "Te–O", "angstrom": 3.19}, "hydrogens_on_no_anion": 0, "oxygens_with_two_or_more_hydrogens": 0, "silicons_with_under_four_anions": 0, "quench_ps": 13.8, "structure_from_learned_potential": {"lattice_angstrom": [[12.271, 0.0, 0.0], [-6.135, 10.627, 0.0], [0.0, 0.0, 28.816]], "sites_fractional": [["Mo", 0.1837, 0.6597, 0.0694], ["Te", 0.8518, 0.328, 0.0066], ["Te", 0.8498, 0.3252, 0.1323], ["Mo", 0.3523, 0.9935, 0.0682], ["Te", 0.0169, 0.6572, 0.0075], ["Te", 0.0163, 0.6583, 0.1327], ["Mo", 0.1846, 0.1597, 0.068], ["Te", 0.8519, 0.8242, 0.0065], ["Te", 0.8518, 0.827, 0.1303], ["Mo", 0.3507, 0.4926, 0.0679], ["Te", 0.0189, 0.1611, 0.0055], ["Te", 0.0172, 0.1584, 0.1302], ["Mo", 0.516, 0.8246, 0.0666], ["Te", 0.183, 0.493, 0.0065], ["Te", 0.184, 0.4922, 0.1309], ["Mo", 0.5194, 0.3276, 0.069], ["Te", 0.1839, 0.9914, 0.0061], ["Te", 0.1855, 0.9934, 0.1306], ["Mo", 0.684, 0.6586, 0.0689], ["Te", 0.3523, 0.3261, 0.006], ["Te", 0.351, 0.3267, 0.1305], ["Mo", 0.8525, 0.9931, 0.067], ["Te", 0.5182, 0.6577, 0.0054], ["Te", 0.5158, 0.6593, 0.1298], ["Mo", 0.6851, 0.1616, 0.0677], ["Te", 0.3483, 0.825, 0.0056], ["Te", 0.3531, 0.8272, 0.1306], ["Mo", 0.8502, 0.4924, 0.0702], ["Te", 0.5181, 0.1609, 0.0058], ["Te", 0.5194, 0.16, 0.1309], ["Mo", 0.0182, 0.8248, 0.069], ["Te", 0.6858, 0.4933, 0.0069], ["Te", 0.6848, 0.4936, 0.1329], ["Mo", 0.0165, 0.3257, 0.0688], ["Te", 0.6848, 0.9934, 0.0049], ["Te", 0.6839, 0.9919, 0.1268], ["Si", 0.8953, 0.1368, 0.5829], ["O", 0.5569, 0.3099, 0.865], ["Si", 0.6283, 0.2075, 0.6589], ["Si", 0.7603, 0.7534, 0.5749], ["Si", 0.2451, 0.5255, 0.5099], ["O", 0.7171, 0.0355, 0.4691], ["O", 0.3466, 0.9776, 0.3779], ["O", 0.5242, 0.9886, 0.3182], ["Si", 0.6062, 0.6913, 0.4473], ["Si", 0.1858, 0.6334, 0.4224], ["O", 0.9022, 0.2601, 0.4431], ["Si", 0.469, 0.4614, 0.3845], ["Si", 0.4761, 0.4861, 0.631], ["O", 0.7985, 0.5004, 0.2284], ["O", 0.4158, 0.5749, 0.642], ["Si", 0.8896, 0.592, 0.8796], ["O", 0.3663, 0.3808, 0.424], ["O", 0.0452, 0.6291, 0.6884], ["Si", 0.7328, 0.6755, 0.6735], ["Si", 0.4694, 0.1395, 0.7447], ["O", 0.5041, 0.0332, 0.7619], ["O", 0.9122, 0.9395, 0.7492], ["O", 0.6101, 0.547, 0.6576], ["O", 0.8728, 0.4526, 0.773], ["O", 0.1874, 0.764, 0.423], ["O", 0.8313, 0.0725, 0.2187], ["O", 0.6218, 0.2529, 0.6085], ["O", 0.9374, 0.2467, 0.6233], ["O", 0.9353, 0.7214, 0.9093], ["O", 0.6167, 0.7231, 0.566], ["Ti", 0.8542, 0.3352, 0.7318], ["O", 0.7665, 0.3972, 0.4041], ["O", 0.898, 0.6446, 0.3053], ["O", 0.6807, 0.8255, 0.2138], ["O", 0.3008, 0.8853, 0.5419], ["O", 0.1187, 0.4994, 0.5359], ["O", 0.9073, 0.4768, 0.5722], ["O", 0.834, 0.4675, 0.9119], ["O", 0.9988, 0.5968, 0.8455], ["Si", 0.6848, 0.9834, 0.6487], ["Si", 0.0053, 0.3544, 0.4071], ["Ti", 0.7471, 0.9314, 0.8451], ["Si", 0.4953, 0.0407, 0.3654], ["Ti", 0.329, 0.58, 0.3318], ["O", 0.2694, 0.6379, 0.6974], ["O", 0.5527, 0.2623, 0.7772], ["O", 0.387, 0.3471, 0.6508], ["Si", 0.9833, 0.9946, 0.7984], ["O", 0.7239, 0.2425, 0.501], ["O", 0.7517, 0.3215, 0.6871], ["O", 0.7818, 0.1888, 0.7624], ["O", 0.1816, 0.4915, 0.2984], ["Si", 0.1259, 0.5722, 0.7123], ["O", 0.9746, 0.3396, 0.3528], ["O", 0.5544, 0.5925, 0.4901], ["Ti", 0.8017, 0.5127, 0.5366], ["Si", 0.0281, 0.4027, 0.3009], ["O", 0.26, 0.2695, 0.7297], ["O", 0.0667, 0.0005, 0.5052], ["O", 0.1962, 0.1186, 0.658], ["O", 0.3216, 0.0953, 0.7515], ["Si", 0.2011, 0.8864, 0.3943], ["O", 0.4706, 0.7331, 0.3228], ["O", 0.2559, 0.62, 0.378], ["Ti", 0.6004, 0.8899, 0.3392], ["O", 0.1595, 0.9641, 0.4281], ["Si", 0.774, 0.8977, 0.7287], ["O", 0.8869, 0.1839, 0.5314], ["O", 0.6874, 0.917, 0.7686], ["Ti", 0.4013, 0.7093, 0.6535], ["O", 0.6482, 0.3906, 0.5333], ["O", 0.114, 0.6897, 0.5817], ["O", 0.4457, 0.1288, 0.5136], ["O", 0.3598, 0.2728, 0.8113], ["Si", 0.8379, 0.5034, 0.2797], ["O", 0.1621, 0.3204, 0.6581], ["O", 0.9552, 0.4733, 0.2866], ["O", 0.952, 0.9827, 0.4233], ["O", 0.9942, 0.2853, 0.2652], ["O", 0.7053, 0.7626, 0.8282], ["Si", 0.9991, 0.9787, 0.5546], ["Si", 0.5125, 0.3365, 0.8146], ["Si", 0.2272, 0.3275, 0.4446], ["O", 0.1032, 0.8291, 0.3508], ["O", 0.1639, 0.1788, 0.4459], ["Ti", 0.1454, 0.9564, 0.6441], ["Si", 0.6542, 0.3479, 0.3641], ["Si", 0.8866, 0.5197, 0.4255], ["O", 0.5562, 0.7914, 0.4525], ["O", 0.2508, 0.6118, 0.4663], ["O", 0.8516, 0.88, 0.5471], ["O", 0.1403, 0.3649, 0.4126], ["O", 0.7612, 0.021, 0.6001], ["Si", 0.0583, 0.3591, 0.6486], ["Si", 0.9503, 0.7305, 0.3504], ["O", 0.5599, 0.8466, 0.6561], ["O", 0.1027, 0.4896, 0.6223], ["O", 0.4847, 0.4808, 0.5749], ["Si", 0.8053, 0.1802, 0.4865], ["Ti", 0.5994, 0.2184, 0.544], ["O", 0.5509, 0.6066, 0.4011], ["O", 0.571, 0.1932, 0.3689], ["O", 0.7982, 0.8852, 0.8969], ["Si", 0.8286, 0.8645, 0.4002], ["O", 0.788, 0.6444, 0.5583], ["O", 0.6544, 0.0139, 0.8435], ["O", 0.3873, 0.4709, 0.3413], ["O", 0.7113, 0.9433, 0.2929], ["Si", 0.7001, 0.9555, 0.2376], ["Si", 0.5779, 0.9329, 0.4518], ["O", 0.5765, 0.4842, 0.8033], ["O", 0.8767, 0.8071, 0.3595], ["O", 0.7233, 0.3999, 0.3153], ["Si", 0.2525, 0.8104, 0.5899], ["Si", 0.9939, 0.5861, 0.7899], ["O", 0.2561, 0.9046, 0.6303], ["O", 0.5769, 0.9679, 0.2256], ["O", 0.6497, 0.0881, 0.6638], ["Si", 0.0838, 0.0283, 0.4503], ["O", 0.901, 0.0491, 0.8237], ["O", 0.8781, 0.5424, 0.4789], ["Si", 0.9796, 0.7082, 0.7082], ["O", 0.5059, 0.1738, 0.6909], ["O", 0.375, 0.6006, 0.5385], ["Ti", 0.8504, 0.7779, 0.8702], ["O", 0.06, 0.9234, 0.5908], ["Ti", 0.6483, 0.0427, 0.7823], ["O", 0.8352, 0.6389, 0.6913], ["O", 0.5554, 0.0445, 0.5587], ["O", 0.7862, 0.7737, 0.6306], ["O", 0.7879, 0.6074, 0.8481], ["Si", 0.5054, 0.5968, 0.5418], ["O", 0.7578, 0.7642, 0.4427], ["O", 0.0298, 0.4079, 0.7015], ["O", 0.9863, 0.7001, 0.7646], ["O", 0.4618, 0.9312, 0.4778], ["O", 0.9735, 0.8829, 0.8315], ["O", 0.5595, 0.9721, 0.3982], ["O", 0.114, 0.5795, 0.7684], ["O", 0.7234, 0.8938, 0.3793], ["O", 0.7055, 0.7493, 0.7154], ["O", 0.9251, 0.6421, 0.3958], ["O", 0.2331, 0.3929, 0.494], ["O", 0.1273, 0.0978, 0.7915], ["O", 0.3391, 0.7517, 0.6062], ["O", 0.5578, 0.4016, 0.374], ["O", 0.0517, 0.8511, 0.6904], ["O", 0.7873, 0.9886, 0.6865], ["Si", 0.4374, 0.9929, 0.5237], ["O", 0.0061, 0.1019, 0.579], ["O", 0.0267, 0.505, 0.4201], ["Si", 0.266, 0.1835, 0.7709], ["Si", 0.0565, 0.5392, 0.5775], ["Si", 0.2503, 0.2623, 0.6736], ["H", 0.7235, 0.7879, 0.2291], ["H", 0.0629, 0.2701, 0.2603], ["H", 0.5386, 0.9804, 0.2532], ["H", 0.8738, 0.1488, 0.2375], ["H", 0.6601, 0.5328, 0.818], ["H", 0.6731, 0.7132, 0.8002], ["H", 0.5371, 0.3447, 0.8914], ["H", 0.7767, 0.3893, 0.8968]]}, "structure_after_r2scan": {"lattice_angstrom": [[12.271, 0.0, 0.0], [-6.135, 10.627, 0.0], [0.0, 0.0, 28.816]], "sites_fractional": [["Mo", 0.1696, 0.6205, 0.0633], ["Te", 0.8378, 0.2891, 1.0], ["Te", 0.8361, 0.2863, 0.1256], ["Mo", 0.3385, 0.9541, 0.0622], ["Te", 0.004, 0.6185, 0.001], ["Te", 0.0034, 0.6193, 0.1269], ["Mo", 0.1699, 0.1203, 0.0617], ["Te", 0.8359, 0.7852, 0.0021], ["Te", 0.8378, 0.7874, 0.1249], ["Mo", 0.3375, 0.4534, 0.0623], ["Te", 0.0036, 0.1207, 0.9991], ["Te", 0.0052, 0.1201, 0.1248], ["Mo", 0.5011, 0.784, 0.0617], ["Te", 0.1695, 0.4535, 0.0008], ["Te", 0.1697, 0.4522, 0.1249], ["Mo", 0.5032, 0.2861, 0.0626], ["Te", 0.1692, 0.9513, 0.0001], ["Te", 0.1715, 0.9542, 0.1244], ["Mo", 0.6677, 0.619, 0.0637], ["Te", 0.3377, 0.2871, 0.9998], ["Te", 0.3363, 0.2861, 0.1247], ["Mo", 0.8393, 0.9555, 0.0621], ["Te", 0.5038, 0.6189, 0.9997], ["Te", 0.5011, 0.6195, 0.1256], ["Mo", 0.6698, 0.1236, 0.0616], ["Te", 0.3352, 0.7855, 0.9999], ["Te", 0.3377, 0.7875, 0.1251], ["Mo", 0.8378, 0.4541, 0.0636], ["Te", 0.5029, 0.1211, 0.9993], ["Te", 0.5039, 0.1206, 0.1252], ["Mo", 0.004, 0.7843, 0.0631], ["Te", 0.6706, 0.4545, 0.0014], ["Te", 0.6695, 0.4525, 0.1264], ["Mo", 0.0021, 0.285, 0.0626], ["Te", 0.67, 0.9543, 0.9999], ["Te", 0.6694, 0.9548, 0.1213], ["Si", 0.9007, 0.146, 0.5849], ["O", 0.552, 0.3255, 0.8693], ["Si", 0.6337, 0.2185, 0.6621], ["Si", 0.7654, 0.7632, 0.5763], ["Si", 0.2492, 0.5338, 0.5111], ["O", 0.721, 0.0444, 0.4712], ["O", 0.3491, 0.9865, 0.3799], ["O", 0.5269, 0.9981, 0.3202], ["Si", 0.611, 0.7028, 0.4483], ["Si", 0.1899, 0.6399, 0.4228], ["O", 0.9055, 0.2688, 0.4452], ["Si", 0.4741, 0.4732, 0.3857], ["Si", 0.4811, 0.4961, 0.6318], ["O", 0.8107, 0.5043, 0.2319], ["O", 0.4216, 0.5862, 0.6423], ["Si", 0.8843, 0.5885, 0.8765], ["O", 0.3723, 0.3961, 0.426], ["O", 0.0517, 0.6409, 0.6886], ["Si", 0.7375, 0.6854, 0.6749], ["Si", 0.4741, 0.1469, 0.7483], ["O", 0.5062, 0.0385, 0.764], ["O", 0.9138, 0.9421, 0.7517], ["O", 0.6155, 0.5569, 0.658], ["O", 0.8808, 0.4652, 0.7734], ["O", 0.1917, 0.7709, 0.4238], ["O", 0.8265, 0.0721, 0.2175], ["O", 0.6208, 0.2598, 0.6113], ["O", 0.9432, 0.2571, 0.6249], ["O", 0.928, 0.7132, 0.909], ["O", 0.6213, 0.7323, 0.5676], ["Ti", 0.8587, 0.3441, 0.7337], ["O", 0.7692, 0.4054, 0.4072], ["O", 0.8932, 0.6565, 0.3079], ["O", 0.6744, 0.8205, 0.2152], ["O", 0.3053, 0.8984, 0.5439], ["O", 0.1225, 0.5074, 0.5373], ["O", 0.9121, 0.4853, 0.5746], ["O", 0.817, 0.4493, 0.8981], ["O", 0.0061, 0.6072, 0.8462], ["Si", 0.6915, 0.9944, 0.6514], ["Si", 0.0085, 0.3605, 0.4083], ["Ti", 0.7501, 0.9393, 0.8487], ["Si", 0.4984, 0.0501, 0.3672], ["Ti", 0.3335, 0.5884, 0.3312], ["O", 0.2755, 0.6498, 0.6975], ["O", 0.5548, 0.2674, 0.782], ["O", 0.3919, 0.3577, 0.6521], ["Si", 0.9858, 0.9981, 0.8012], ["O", 0.73, 0.2518, 0.5043], ["O", 0.7583, 0.3342, 0.6879], ["O", 0.7873, 0.1972, 0.764], ["O", 0.1851, 0.498, 0.2993], ["Si", 0.1315, 0.5836, 0.7131], ["O", 0.9793, 0.3411, 0.3543], ["O", 0.56, 0.6038, 0.4913], ["Ti", 0.8092, 0.5231, 0.5383], ["Si", 0.031, 0.4136, 0.3032], ["O", 0.2622, 0.2752, 0.7306], ["O", 0.0728, 0.0127, 0.507], ["O", 0.2014, 0.1283, 0.6576], ["O", 0.3257, 0.1037, 0.7535], ["Si", 0.2036, 0.8936, 0.3956], ["O", 0.4736, 0.7429, 0.3242], ["O", 0.2589, 0.6233, 0.3791], ["Ti", 0.6046, 0.9006, 0.3389], ["O", 0.1596, 0.9687, 0.4301], ["Si", 0.7767, 0.9052, 0.7314], ["O", 0.893, 0.1916, 0.5331], ["O", 0.6896, 0.9253, 0.7702], ["Ti", 0.4073, 0.7204, 0.6544], ["O", 0.6553, 0.4015, 0.5363], ["O", 0.1196, 0.699, 0.5826], ["O", 0.4532, 0.1402, 0.5154], ["O", 0.361, 0.2829, 0.8123], ["Si", 0.8448, 0.5151, 0.2835], ["O", 0.1672, 0.3299, 0.6593], ["O", 0.9672, 0.4979, 0.2985], ["O", 0.9568, 0.998, 0.426], ["O", 0.986, 0.2999, 0.2654], ["O", 0.7116, 0.7731, 0.83], ["Si", 0.0039, 0.988, 0.5561], ["Si", 0.5134, 0.3461, 0.817], ["Si", 0.2331, 0.3372, 0.4466], ["O", 0.1058, 0.837, 0.3524], ["O", 0.1746, 0.1888, 0.4474], ["Ti", 0.1501, 0.9652, 0.645], ["Si", 0.6575, 0.3572, 0.3666], ["Si", 0.8913, 0.5286, 0.4269], ["O", 0.5584, 0.8006, 0.4539], ["O", 0.2534, 0.6189, 0.4676], ["O", 0.8562, 0.8903, 0.5486], ["O", 0.1434, 0.3725, 0.4157], ["O", 0.7665, 0.0308, 0.6023], ["Si", 0.0639, 0.3697, 0.6504], ["Si", 0.9521, 0.7411, 0.3526], ["O", 0.5653, 0.8578, 0.6582], ["O", 0.1098, 0.5001, 0.6236], ["O", 0.4888, 0.4899, 0.5757], ["Si", 0.8103, 0.1888, 0.4885], ["Ti", 0.6048, 0.2284, 0.547], ["O", 0.558, 0.6186, 0.402], ["O", 0.5734, 0.2026, 0.3715], ["O", 0.8028, 0.8927, 0.8988], ["Si", 0.8333, 0.8799, 0.4023], ["O", 0.7937, 0.6548, 0.5593], ["O", 0.6599, 0.0246, 0.8459], ["O", 0.3922, 0.4805, 0.3424], ["O", 0.7097, 0.9497, 0.2922], ["Si", 0.6958, 0.9532, 0.2355], ["Si", 0.5821, 0.9427, 0.4529], ["O", 0.5808, 0.4919, 0.8026], ["O", 0.8839, 0.822, 0.3631], ["O", 0.7287, 0.4101, 0.3187], ["Si", 0.2577, 0.82, 0.5913], ["Si", 0.0017, 0.5976, 0.7911], ["O", 0.2609, 0.912, 0.6325], ["O", 0.5695, 0.9601, 0.2248], ["O", 0.6567, 0.0996, 0.6657], ["Si", 0.0889, 0.0387, 0.4519], ["O", 0.9029, 0.0531, 0.8254], ["O", 0.8862, 0.5511, 0.4809], ["Si", 0.9845, 0.718, 0.7093], ["O", 0.5127, 0.1849, 0.6946], ["O", 0.3796, 0.6107, 0.5396], ["Ti", 0.8526, 0.782, 0.8727], ["O", 0.0641, 0.9299, 0.5917], ["Ti", 0.6528, 0.0523, 0.7853], ["O", 0.8398, 0.6486, 0.6925], ["O", 0.5591, 0.0538, 0.5615], ["O", 0.7921, 0.7837, 0.6319], ["O", 0.7932, 0.6178, 0.8436], ["Si", 0.51, 0.6069, 0.5428], ["O", 0.7627, 0.7787, 0.4448], ["O", 0.037, 0.4195, 0.7027], ["O", 0.9946, 0.712, 0.7652], ["O", 0.4675, 0.9413, 0.4803], ["O", 0.9793, 0.8894, 0.8349], ["O", 0.5627, 0.9833, 0.4003], ["O", 0.1226, 0.5929, 0.769], ["O", 0.7293, 0.9101, 0.3813], ["O", 0.7068, 0.7574, 0.7162], ["O", 0.9283, 0.6519, 0.3981], ["O", 0.2379, 0.4007, 0.4966], ["O", 0.129, 0.1036, 0.7925], ["O", 0.3463, 0.7623, 0.6063], ["O", 0.5615, 0.4111, 0.3768], ["O", 0.0547, 0.8611, 0.691], ["O", 0.7937, 0.9975, 0.6887], ["Si", 0.4429, 0.0036, 0.5257], ["O", 0.0112, 0.1102, 0.5815], ["O", 0.0299, 0.5121, 0.4207], ["Si", 0.268, 0.1902, 0.7726], ["Si", 0.0619, 0.5482, 0.579], ["Si", 0.255, 0.2711, 0.6747], ["H", 0.7411, 0.8013, 0.2183], ["H", 0.0488, 0.312, 0.2428], ["H", 0.5366, 0.9844, 0.2508], ["H", 0.8641, 0.1462, 0.2372], ["H", 0.6658, 0.5421, 0.817], ["H", 0.6722, 0.7186, 0.8037], ["H", 0.4998, 0.322, 0.8949], ["H", 0.7259, 0.4004, 0.8952]]}, "definitions": "The barrier for holes is the channel's valence edge less the insulator's, and that for electrons is the insulator's conduction edge less the channel's. By our own rule, the glass's valence edge passes over one filled level for every 20 anions, which in oxides usually puts it 0.2 to 0.7 eV under the highest, and with nitrogen can put it further. Its conduction edge passes over up to as many empty levels that are spread over fewer than ten atoms.", "run_times": ["r²SCAN and HSE06 on the channel in our DFT code, 2 runs (3 to 12 atoms): 17 to 235 s each on 16 vCPUs (AMD EPYC, Intel Xeon).", "melt, quench and vibrations of the glass with PET-MAD, 6 runs (120 atoms): 1,881 to 2,859 s each on 4 vCPUs (AMD EPYC).", "r²SCAN relaxation of the glass in our DFT code, 6 runs (120 atoms): 203 to 392 s each on 16 vCPUs (AMD EPYC).", "levels of the glass in our DFT code, once with HSE06 and twice with dielectric-dependent PBE0, 6 runs (120 atoms): 291 to 526 s each on 16 vCPUs (AMD EPYC, Intel Xeon).", "melt and quench of the film with PET-MAD, 16 runs (162 atoms): 2,437 to 8,293 s each on 4 vCPUs (AMD EPYC).", "relaxation of the sheet on the film with PET-MAD and D3, 16 runs (198 atoms): 532 to 1,060 s each on 4 vCPUs (AMD EPYC).", "r²SCAN+rVV10 relaxation of the stack in our DFT code, 16 runs (198 atoms): 106 to 205 s each on 16 vCPUs (AMD EPYC, Intel Xeon)."]}